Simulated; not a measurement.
{"formula": "LaAg", "space_group": "Pm-3m", "property": "plasma frequency and Fermi velocity", "method": {"name": "r²SCAN", "program": "The DFT code and BoltzTraP2 26.3.1", "known_error": "In our tests on 28 metals, its plasma frequencies missed the measured ones by 13% in the median and were mostly too high, most of all in the magnets Fe and FeSn, at 1.7 and 2.6 times the measured."}, "notes": ["BoltzTraP2 interpolated the bands from 140 irreducible k-points. The sums over the Fermi surface are at 300 K, without spin–orbit coupling. The plasma frequency is Drude's, unscreened. All electrons are taken to have one mean free path λ, which isn't calculated. Correlations that make electrons heavier are left out.", "The remaining notes are on the crystal's structure and ground state.", "A real form can lie above another if it is made at high pressure or temperature. DFT can also misrank two forms, as r²SCAN puts rutile above anatase, and hcp Co above bcc."], "caution": "The crystal's structure or ground state is in some doubt; see the notes after the results.", "values": {"plasma_frequency_eV": 5.06, "rms_fermi_velocity_1e5_m_per_s": 6.17, "resistivity_times_mean_free_path_1e-16_ohm_m2": 12.1}, "structure": {"cell": {"a": 3.816}, "sites": [["La", "1a", 0, 0, 0], ["Ag", "1b", 0.5, 0.5, 0.5]], "relaxed_in": "r²SCAN", "starting_structure": "a calculated one from the Materials Project"}, "ground_state": {"method": "r²SCAN", "program": "dft", "energy_above_hull_meV_per_atom": 8, "magnetic_order": "none"}, "notes_on_the_results": {"notes": ["The remaining notes are on the crystal's structure and ground state.", "The crystal lies 8 meV per atom above another structure of this formula, one built by analogy with a form of LaAu, in space group Pnma."]}, "run_times": {"this_property": ["r²SCAN single point with band energies, 3 runs (2 atoms, 864 k-points): from 2 s (bands at 60 k-points) to 3 s (bands at 320 k-points) on 4 vCPUs (AMD EPYC), summing to 7 s.", "BoltzTraP2, band interpolation and Boltzmann transport, 2 runs (2 atoms, 3 bands): 10 s (60 irreducible k-points) and 11 s (140 irreducible k-points) on 4 vCPUs (Intel Xeon).", "Together these used 1.9 vCPU-minutes."]}}